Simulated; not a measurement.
{"formula": "CaYCuTe2S", "space_group": "Cmcm", "property": "band gap under pressure", "method": {"name": "r²SCAN, from cells of slightly less and more volume with the shape and atoms relaxed, at 0 K", "program": "dft", "known_error": "In our tests of r²SCAN on nine mostly stiff crystals without moments, the gap's dE/d ln V was on average 1.0 eV from the measured one and its dE/dP 7 meV per GPa, though a soft crystal's error per GPa can be many times that."}, "notes": ["The slopes leave out spin–orbit coupling, which can change them.", "The remaining notes are on the crystal's structure and ground state.", "r²SCAN puts Cu's and Ag's filled d levels too high, so such a compound's gap is typically 0.6 to 1.1 eV too narrow, and can close.", "With spin–orbit coupling a gap in r²SCAN is usually too narrow, so it needn't be nearer the real one than the gap without."], "values": {"gap_slope_with_pressure_meV_per_GPa": -53.4, "gap_slope_with_log_volume_eV": 2.79, "least_direct_gap_slope_with_log_volume_eV": 1.87, "hydrostatic_bulk_modulus_GPa": 52.4}, "structure": {"cell": {"a": 4.145, "b": 13.995, "c": 10.439}, "sites": [["Ca", "4c", 0, 0.28, 0.25], ["Y", "4a", 0, 0, 0], ["Cu", "4c", 0, 0.518, 0.25], ["Te", "8f", 0, 0.3506, 0.5695], ["S", "4c", 0, 0.9287, 0.25]], "relaxed_in": "r²SCAN", "starting_structure": "a calculated one from the Open Quantum Materials Database"}, "ground_state": {"method": "r²SCAN", "program": "dft", "energy_above_hull_meV_per_atom": 67, "band_gap_eV": 0.8, "band_gap_with_spin_orbit_eV": 0.64, "magnetic_order": "none"}, "notes_on_the_results": {"notes": ["With 2% less and more volume (steps of 0.02 in ln V), and the shape and atoms relaxed, the pressure changes by +1.10 and −1.00 GPa, which is a bulk modulus of 52.4 GPa. Each 1% of volume changes a by 0.34%, b by 0.35% and c by 0.31%.", "The r²SCAN gap changes by −56 meV when squeezed and by +56 meV when stretched, so dE/d ln V is 2.79 eV and dE/dP is −53.4 meV per GPa.", "The least direct gap changes by −38 meV when squeezed and by +36 meV when stretched, so its dE/d ln V is 1.87 eV and its dE/dP is −35.7 meV per GPa."]}, "run_times": {"this_property": ["r²SCAN relaxation in a fixed cell, 6 runs (12 atoms, 144 k-points): from 14 s (2 steps) to 40 s (5 steps) on 16 vCPUs (Intel Xeon), summing to 2.8 min.", "r²SCAN single point with band energies (12 atoms, 96 k-points, bands at 31 k-points): 45 s on 4 vCPUs (Intel Xeon).", "r²SCAN single point with band energies, 2 runs (12 atoms, 96 k-points, bands at 54 k-points): 13 to 18 s each on 16 vCPUs (Intel Xeon).", "Together these used 56 vCPU-minutes."]}}